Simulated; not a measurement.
{"formula": "RbNiPO4", "space_group": "R-3", "property": "magnetic ground state among collinear orders", "method": {"name": "r²SCAN+U (U = 2.4 eV on Ni)", "program": "dft", "known_error": "On oxides and halides with a U in our tests, it told rightly whether a magnet has a net moment or is an antiferromagnet in 158 of 184, missed measured ordered moments by 0.3 μB on average, and gave an order to 10 of 11 that really have none. Its competing phases and elements may have used any of our builds. Put on one zero, their energies agreed within 0.13 meV per atom in nine of ten, but about one magnetic run in fifty ended in another state."}, "notes": ["The moments are spins alone, and a site's is that within a sphere whose radius is about 0.4 of its atom's shortest bond.", "A label such as O2 counts that element's sites, in the structure's order.", "In our tests on oxides of divalent Mn or Ni, the gap in r²SCAN with a U was mostly too narrow, by up to 1.8 eV."], "caution": "Some of these results are doubtful; see the notes after them.", "structure": {"cell": {"a": 4.873, "c": 29.16}, "sites": [["Rb", "6c", 0, 0, 0.2105], ["Ni", "6c", 0, 0, 0.3346], ["P", "6c", 0, 0, 0.0582], ["O", "6c", 0, 0, 0.1105], ["O", "18f", 0.0047, 0.3052, 0.9592]], "relaxed_in": "r²SCAN+U (U = 2.4 eV on Ni)", "starting_structure": "a guess, made by putting other elements into another crystal's structure, and relaxing or resizing it with learned potentials"}, "values": {"magnetic_order": "antiferromagnetic", "kind_of_order_is_decided_in_this_method": true, "net_moment_μB_per_formula_unit": 0.0, "site_moments_μB": {"Ni": [1.73, -1.73], "O2": [0.05, -0.05, 0.0]}, "list_of_orders": [{"order": "the ground state's order (spins opposed in 1/3 of the Ni–Ni pairs at 2.81 Å and none at 9.64 Å)", "energy_meV_per_magnetic_atom": -5.6}, {"order": "spins opposed in 1/3 of the Ni–Ni pairs at 2.81 Å and all at 9.64 Å", "energy_meV_per_magnetic_atom": -5.6}, {"order": "spins opposed in all of the Ni–Ni pairs at 2.81 Å and all at 9.64 Å", "energy_meV_per_magnetic_atom": -5.4}, {"order": "spins opposed in all of the Ni–Ni pairs at 2.81 Å and none at 9.64 Å", "energy_meV_per_magnetic_atom": -5.4}, {"order": "parallel spins", "energy_meV_per_magnetic_atom": 0}]}, "ground_state": {"method": "r²SCAN+U", "program": "dft", "energy_above_hull_meV_per_atom": 0}, "notes_on_the_results": {"notes": ["By their coarse meshes of k-points, the list's energies can be several meV off.", "Spins are opposed in 1/3 of the Ni–Ni pairs at 2.81 Å. The spins form (101) layers 1.4 to 2.8 Å apart, two up and two down.", "This is the lowest state found from nine collinear starts. The list's distances and energies, per Ni, are from rougher runs with fewer k-points, on the structure relaxed from parallel spins. With the full k-points, and relaxed only where that promised a gain, this state lies 5.6 meV per Ni below parallel spins. Relaxing this order promised next to no gain, so its structure is the one to which the parallel start relaxed. The list leaves out further states, from 0.0 up."]}}